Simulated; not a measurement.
{"material": "amorphous Sn₃₉Hf₂₁In₂₀Mg₂₀ oxide", "family": "amorphous oxide semiconductors", "design": {"base": "Sn", "second": "Mg", "second_percent": 20, "third": "In", "third_percent": 20, "fourth": "Hf", "fourth_percent": 21}, "nominal_atomic_percent": {"Hf": 7.78, "In": 7.41, "Mg": 7.41, "O": 62.96, "Sn": 14.44}, "method": "One cell of this glass, which learned potentials quenched from the melt and DFT then relaxed. One cell's values scatter about the glass's. Springs kept the hot anions from pairing. So fast a quench leaves more disorder than a real glass has, and the composition may really crystallise or unmix. VASP then calculated the cells in r²SCAN+rVV10 at one k-point, without spin. A cell counts as relaxed if no force is over 0.15 eV/Å. A learned potential proposes how the ions follow a strain or a field, and directions in which it slides are pinned. That can leave one cell's modulus a fifth too high. The moduli are Voigt's averages, an upper bound. Neighbours are counted within 1.32 times the cation's usual distance to its three nearest anions, and their means are over the cations. The mean bond length averages each kind of bond's median. The formation energy is from the elements' crystals and molecules, whose runs had their own cutoff and k-meshes, with no correction. The electrons' responses are plain r²SCAN's. The spectrum is of independent electrons on a finer mesh, with the empty bands raised by HSE06's shift. Tauc's line is fitted where α is 30,000 to 200,000 per cm, and no gap is given where it ends well below the cells' lowest transitions. The index is at 633 nm, from ε∞ in a finite field, with that spectrum's dispersion.", "check_against_measurements": {"summary": "Against measurements on dense films and bulk glasses of oxides and oxynitrides, this method's mean error, and its root-mean-square error in a change, were: density 1% low and 5% (45 cases); Young's modulus 18% low and 21% (29 cases); index 1% high and 3% (34 cases); dielectric constant κ 3% low and 37% (76 cases); Tauc gap 13% low and 23% (31 cases, and 1 with no value). Over amorphous materials of all sorts, they were 1% high and 2% for 50 bond lengths, and 1% high and 13% for 53 coordination numbers. No formation energy or thermal conductivity was compared.", "properties": {"density": {"bar": "met", "least_change_taken_as_resolved": "12%"}, "Young's modulus": {"bar": "missed, with an error in a change of 21% (23% among films), against a bar of 11% and 64% for predicting no change", "least_change_taken_as_resolved": "26%"}, "refractive index": {"bar": "missed, with an error in a change of 4.1% among films, against a bar of 3.5% and 19% for predicting no change", "least_change_taken_as_resolved": "7%"}, "dielectric constant κ": {"bar": "missed, with an error in a change of 37% (45% among films), against a bar of 15% and 90% for predicting no change", "least_change_taken_as_resolved": "57%"}, "mean bond length": {"bar": "missed, with an error in a change of 2.7% among films, against a bar of 2% and 22% for predicting no change", "least_change_taken_as_resolved": "4%"}, "mean coordination number": {"bar": "missed, with an error in a change of 13% (15% among films), against a bar of 10% and 69% for predicting no change", "least_change_taken_as_resolved": "17%"}}}, "atoms_in_the_cell": {"Hf": 8, "In": 8, "Mg": 7, "O": 63, "Sn": 14}, "density_g_per_cm3": 6.964, "youngs_modulus_gpa": 120.884, "mean_coordination": 5.919, "mean_bond_length_angstrom": 2.101, "formation_energy_ev_per_atom": -2.401, "static_dielectric_constant": 15.986, "refractive_index": 2.032, "tauc_gap_ev": 2.918, "bulk_modulus_gpa": 121.497, "shear_modulus_gpa": 45.303, "electronic_dielectric_constant": 3.969, "hse06_gap_between_levels_at_gamma_ev": 2.759, "failures": [], "structure_from_the_learned_potential": {"cubic_cell_side_angstrom": 10.78, "positions_angstrom": {"Hf": [[9.089, 0.237, 9.007], [5.747, 5.192, 6.304], [7.615, 9.334, 2.775], [3.611, 3.819, 3.454], [5.665, 4.178, 9.454], [0.709, 10.273, 7.047], [6.017, 0.121, 7.406], [1.796, 2.802, 0.48]], "In": [[2.169, 1.092, 4.035], [2.744, 5.29, 7.558], [8.01, 2.5, 6.362], [8.444, 6.336, 4.675], [8.744, 3.077, 10.67], [3.315, 2.083, 6.985], [9.59, 8.126, 10.571], [5.325, 6.638, 3.197]], "Mg": [[8.462, 9.378, 6.277], [7.433, 6.335, 0.622], [0.598, 10.606, 1.083], [0.408, 4.107, 5.086], [0.369, 5.532, 10.134], [10.69, 7.127, 7.388], [6.114, 8.061, 8.968]], "O": [[7.951, 7.361, 9.555], [10.12, 5.256, 8.431], [1.167, 5.853, 6.295], [2.721, 2.501, 2.238], [1.922, 5.134, 3.812], [4.545, 1.175, 8.438], [6.296, 2.66, 10.552], [10.125, 10.464, 5.434], [7.717, 4.795, 10.087], [3.093, 7.525, 0.991], [5.546, 2.788, 3.18], [9.753, 9.333, 7.855], [1.975, 0.691, 6.119], [6.812, 0.365, 2.266], [3.762, 6.965, 6.423], [8.864, 8.341, 4.197], [0.509, 7.448, 9.438], [2.691, 6.192, 9.399], [7.189, 5.673, 2.598], [8.051, 1.991, 4.157], [0.129, 3.508, 10.146], [6.587, 9.858, 4.605], [1.631, 4.988, 0.981], [0.271, 1.715, 1.368], [4.418, 10.226, 6.315], [6.844, 10.472, 9.345], [6.315, 7.009, 5.069], [5.635, 8.519, 2.247], [8.844, 6.841, 6.659], [5.505, 5.924, 10.535], [8.814, 2.364, 8.707], [10.233, 10.016, 10.432], [7.339, 4.49, 5.114], [8.081, 8.176, 1.296], [1.451, 10.175, 2.982], [2.333, 9.797, 0.476], [1.013, 8.463, 5.81], [8.008, 0.471, 7.09], [8.474, 1.005, 0.16], [10.01, 6.236, 0.871], [4.466, 4.094, 7.557], [4.362, 5.179, 2.147], [9.945, 5.141, 3.847], [1.772, 3.424, 7.556], [9.529, 10.416, 2.668], [9.866, 3.389, 6.331], [3.351, 2.617, 4.996], [6.128, 6.298, 7.949], [2.051, 9.702, 8.522], [4.049, 0.113, 3.406], [4.564, 5.099, 4.708], [2.206, 1.45, 9.983], [3.73, 8.025, 3.98], [5.946, 1.69, 5.946], [8.772, 3.234, 1.976], [7.039, 4.035, 7.612], [4.645, 0.085, 0.593], [4.306, 8.848, 9.454], [0.04, 1.03, 8.161], [6.531, 8.913, 7.166], [0.433, 2.346, 4.072], [0.871, 7.517, 3.345], [3.706, 3.826, 10.344]], "Sn": [[2.208, 6.998, 4.953], [8.159, 5.766, 8.284], [10.646, 3.106, 8.13], [3.6, 5.651, 0.405], [0.41, 5.787, 2.43], [7.299, 3.746, 3.232], [5.813, 0.921, 4.051], [3.47, 10.769, 9.69], [3.77, 9.392, 2.008], [9.751, 1.675, 2.942], [10.75, 9.242, 4.029], [2.369, 8.171, 9.845], [6.495, 0.755, 0.282], [5.105, 8.523, 5.7]]}}, "structure_relaxed_by_dft": {"cubic_cell_side_angstrom": 10.734, "positions_angstrom": {"Hf": [[9.043, 0.218, 8.976], [5.706, 5.16, 6.269], [7.58, 9.308, 2.772], [3.604, 3.788, 3.426], [5.63, 4.175, 9.402], [0.718, 10.238, 6.999], [6.007, 0.104, 7.39], [1.822, 2.789, 0.449]], "In": [[2.17, 1.087, 4.003], [2.712, 5.277, 7.53], [7.978, 2.47, 6.346], [8.398, 6.308, 4.648], [8.709, 3.081, 10.616], [3.325, 2.074, 6.965], [9.538, 8.075, 10.532], [5.304, 6.629, 3.176]], "Mg": [[8.423, 9.272, 6.257], [7.381, 6.314, 0.621], [0.556, 10.533, 1.108], [0.417, 4.089, 5.091], [0.363, 5.502, 10.09], [10.624, 7.137, 7.37], [6.048, 7.981, 8.956]], "O": [[7.904, 7.337, 9.505], [10.073, 5.241, 8.389], [1.135, 5.843, 6.263], [2.752, 2.455, 2.197], [1.901, 5.081, 3.798], [4.578, 1.195, 8.422], [6.279, 2.678, 10.542], [10.084, 10.434, 5.392], [7.672, 4.79, 10.042], [3.029, 7.504, 1.013], [5.544, 2.795, 3.155], [9.737, 9.248, 7.811], [1.973, 0.714, 6.083], [6.798, 0.391, 2.273], [3.732, 6.953, 6.415], [8.811, 8.315, 4.195], [0.5, 7.408, 9.411], [2.687, 6.185, 9.362], [7.17, 5.662, 2.591], [8.046, 1.981, 4.138], [0.148, 3.491, 10.086], [6.534, 9.809, 4.597], [1.629, 4.943, 0.977], [0.303, 1.697, 1.35], [4.375, 10.188, 6.337], [6.832, 10.433, 9.32], [6.273, 6.977, 5.055], [5.6, 8.508, 2.227], [8.787, 6.842, 6.622], [5.473, 5.945, 10.487], [8.764, 2.335, 8.662], [10.196, 9.957, 10.379], [7.289, 4.465, 5.093], [8.045, 8.133, 1.306], [1.49, 10.085, 2.959], [2.301, 9.792, 0.463], [1.029, 8.438, 5.766], [7.995, 0.421, 7.053], [8.451, 1.005, 0.175], [9.956, 6.182, 0.867], [4.427, 4.067, 7.526], [4.358, 5.159, 2.136], [9.874, 5.079, 3.839], [1.747, 3.418, 7.439], [9.518, 10.356, 2.634], [9.811, 3.381, 6.296], [3.421, 2.57, 4.963], [6.074, 6.236, 7.934], [2.048, 9.659, 8.467], [4.036, 0.111, 3.412], [4.486, 5.102, 4.701], [2.227, 1.497, 9.826], [3.694, 8.006, 3.957], [5.934, 1.679, 5.934], [8.778, 3.242, 1.958], [6.994, 3.997, 7.584], [4.618, 0.104, 0.604], [4.282, 8.814, 9.435], [0.033, 1.02, 8.124], [6.489, 8.845, 7.159], [0.457, 2.357, 4.041], [0.833, 7.453, 3.318], [3.692, 3.825, 10.285]], "Sn": [[2.2, 6.949, 4.918], [8.119, 5.744, 8.237], [10.605, 3.083, 8.082], [3.584, 5.649, 0.409], [0.388, 5.714, 2.423], [7.305, 3.734, 3.212], [5.777, 0.932, 4.043], [3.467, 0.003, 9.645], [3.705, 9.354, 2.027], [9.726, 1.666, 2.92], [10.713, 9.187, 4.012], [2.339, 8.155, 9.812], [6.466, 0.772, 0.295], [5.059, 8.49, 5.689]]}}, "run_times": ["melt and quench on the learned potential PET-MAD-S 1.6 (with VASP's single points, to correct its pressure), 6 runs (97 to 100 atoms): 2,759 to 5,559 s each on 16 vCPUs (AMD EPYC, Intel Xeon).", "r²SCAN+rVV10 relaxation in VASP, 6 runs (97 to 100 atoms): 665 to 3,391 s each on 16 vCPUs (AMD EPYC, Intel Xeon).", "r²SCAN response to a field in VASP, 4 runs (97 to 100 atoms): 941 to 1,748 s each on 16 vCPUs (AMD EPYC, Intel Xeon).", "r²SCAN+rVV10 force constants in VASP, 4 runs (97 to 100 atoms): 879 to 1,265 s each on 16 vCPUs (AMD EPYC, Intel Xeon).", "r²SCAN+rVV10 elastic constants in VASP, 6 runs (97 to 100 atoms): 1,313 to 1,767 s each on 16 vCPUs (AMD EPYC).", "HSE06 levels in VASP, 4 runs (97 to 100 atoms): 216 to 403 s each on 16 vCPUs (AMD EPYC).", "r²SCAN optical spectrum in VASP, 4 runs (97 to 100 atoms): 1,403 to 2,082 s each on 16 vCPUs (AMD EPYC, Intel Xeon)."]}